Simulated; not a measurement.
{"formula": "Rb2PdI6", "space_group": "Fm-3m", "property": "optical response and colour of a metal", "method": {"name": "r²SCAN+rVV10", "program": "dft", "known_error": "In our tests on 21 metals, its reflectance near 633 nm missed the measured one by 4 percentage points in the median, but by 19 to 28 in copper, TiN and AuAl₂, and in an earlier test by 38 in VN."}, "notes": ["The spectrum is that of independent particles, without local fields or spin–orbit coupling. The free electrons' damping isn't calculated, but taken as 0.1 eV. The transitions between bands are smeared by 0.1 eV, and their lifetimes, which would smooth peaks and dips, are left out.", "A reflectance is a flat surface's at normal incidence, and the colour is that of its mirror reflection in daylight. They and ε are means over polarisations. The film is free-standing and has that mean ε, and the sunlight is AM1.5G. The sphere is far smaller than the wavelength, and a value for a range is a mean over photon energy. The dip is the lowest clear local minimum from 390 to 750 nm, and its place is only rough."], "caution": "Some of these results are doubtful; see the notes after them.", "structure": {"cell": {"a": 11.13}, "sites": [["Rb", "8c", 0.25, 0.25, 0.25], ["Pd", "4a", 0, 0, 0], ["I", "24e", 0.2423, 0, 0]], "relaxed_in": "r²SCAN+rVV10", "starting_structure": "a measured one from the Crystallography Open Database"}, "values": {"unscreened_plasma_energy_of_free_electrons_eV": null, "lowest_plasmon_eV": null, "interband_onset_eV": 0.63, "reflectance_percent": {"450 nm": 16, "550 nm": 6, "633 nm": 30, "650 nm": 35}, "permittivity_at_633_nm": {"ε1": -0.66, "ε2": 2.9}, "dip_in_reflectance": {"wavelength_nm": 540, "reflectance_percent": 6}, "interband_ε2": {"0.5 eV": 0.1, "0.75 eV": 3.5, "1 eV": 6.0, "1.25 eV": 13, "1.5 eV": 12, "2 eV": 2.4, "3 eV": 4.1, "5 eV": 0.02}, "plasmonic_quality_−ε1/ε2_at_633_nm": 0.23, "colour_CIELAB": {"L*": 39, "a*": 34, "b*": -12, "C*": 36}, "sunlight_absorbed_by_an_opaque_piece_percent": 71, "daylight_through_a_10_nm_film_percent": 85, "absorption_of_a_small_sphere_in_water_um2_per_um3": {"400 to 700 nm": 16, "700 to 1350 nm": 9.3}, "mean_interband_ε2_from_800_to_2500_nm": 7.4}, "ground_state": {"method": "r²SCAN+rVV10", "program": "dft", "energy_above_hull_meV_per_atom": 0, "magnetic_order": "none"}, "notes_on_the_results": {"notes": ["In this method it is a semimetal, whose few free carriers depend on how the Fermi level is smeared. Their plasma energy comes out about 0.7 eV, which is too rough to count as a value, and the plasmon gets none either.", "Up to 8 eV, the mean ε₂ of the transitions between bands has local peaks of 14 at 1.4 eV, 4.3 at 3.1 eV and 8.8 at 7.3 eV. It first reaches 1 at 0.63 eV.", "Between 0.5 and 5 eV, a small sphere of it in water absorbs with its most prominent peak at 1.91 eV, where its cross-section for each volume is 39 μm² per μm³ and ε is −1.1 + 3.5i. The sphere's plasmon needs ε₁ near −3.5 and a small ε₂.", "The remaining notes are on the crystal's structure and ground state.", "The ground state's bands, in r²SCAN+rVV10, touch or overlap only slightly, and that functional can close a real gap.", "Spin–orbit coupling takes the ground state's density of states at the Fermi level from 0.16 to 0.08 per eV per atom."]}, "run_times": {"this_property": ["r²SCAN+rVV10 single point with independent-particle optics (9 atoms, 6×6×6 k-mesh, 96 empty bands): 17 min on 4 vCPUs (AMD EPYC)."]}}